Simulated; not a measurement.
{"formula": "Ni2NbSn", "space_group": "Fm-3m", "property": "relaxed structure and ground state", "method": {"name": "BLYP", "program": "dft", "in_general": "The crystal is relaxed with density functional theory in a plane-wave PAW code, using BLYP, a GGA functional, with spin. DFT starts from a learned potential's guess (PET-MAD or PET-OMat) where that lies near the starting structure, and from the starting structure too where the guess goes far. A few collinear magnetic orders are tried wherever a moment survives, and the relaxation keeps the starting symmetry unless such an order lowers it. All this is at 0 K, for perfectly ordered crystals, without zero-point energy, spin–orbit coupling, a Hubbard U or long-range dispersion forces."}, "structure": {"cell": {"a": 6.298}, "sites": [["Ni", "8c", 0.25, 0.25, 0.25], ["Nb", "4a", 0, 0, 0], ["Sn", "4b", 0.5, 0.5, 0.5]], "relaxed_in": "BLYP", "starting_structure": "a measured one from the Crystallography Open Database", "before_relaxation": {"space_group": "Fm-3m", "cell": {"a": 6.179}, "sites": [["Ni", "8c", 0.25, 0.25, 0.25], ["Nb", "4a", 0, 0, 0], ["Sn", "4b", 0.5, 0.5, 0.5]]}}, "values": {"volume_Å3_per_atom": 15.61, "density_g_per_cm3": 8.75, "formation_energy_eV_per_atom": -0.073, "band_gap_eV": 0.0, "magnetic_order": "none"}, "measured": ["Measured at an unlisted temperature: a = 6.179 Å (Wernick et al., Materials Letters 2, 90, 1983; COD 1539316). The relaxed volume is 5.9% larger."], "notes_on_the_results": {"notes": ["Relaxed Ni₂NbSn: space group Fm-3m, 4 atoms in the primitive cell, 15.61 Å³ per atom, 8.75 g/cm³", "Neighbours: Ni has 4 Sn at 2.73 Å, 4 Nb at 2.73 Å and 6 Ni at 3.15 Å. Nb has 8 Ni at 2.73 Å and 6 Sn at 3.15 Å. Sn has 8 Ni at 2.73 Å and 6 Nb at 3.15 Å.", "Formation energy: −0.073 eV per atom, from ferromagnetic fcc Ni (space group Fm-3m), bcc Nb (space group Im-3m) and grey Sn (space group Fd-3m).", "Magnetism: no moments. No lower state came from starting with parallel or opposed spins.", "Band gap (BLYP): none, so it is a metal. The density of states at the Fermi level, averaged over about 0.1 eV, is 0.62 per eV per atom."]}, "run_times": {"this_calculation": ["BLYP single point, 7 runs: from 4 s (4 atoms, 8×8×8 k-mesh, spin-polarised, light settings) to 13 s (8 atoms, 256 k-points, spin-polarised, light settings) on 4 vCPUs (Intel Xeon), summing to 53 s.", "BLYP relaxation, 2 runs (4 atoms): 8 s (9×9×9 k-mesh, 5 steps) and 9 s (15×15×15 k-mesh, 4 steps) on 4 vCPUs (Intel Xeon).", "BLYP single point with band energies (4 atoms, 9×9×9 k-mesh, bands at 132 k-points): 7 s on 4 vCPUs (Intel Xeon).", "Together these used 5.1 vCPU-minutes."]}}